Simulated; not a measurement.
{"formula": "Hf8Bi", "space_group": "I4/mmm", "property": "Bader charges", "method": {"name": "r²SCAN, with Bader's analysis of the density", "program": "our DFT code", "known_error": "In our tests on over 100 crystals, our DFT code's and VASP's mean charges of an element differed by 0.01 e in the median, and by about 0.3 e at most, in perchlorates, where our DFT code's match a calculation with all the electrons."}, "notes": ["Sites are numbered by element in the order of the structure's list, and are given only where an element's atoms differ by 0.05 e or more.", "A Bader charge is not an oxidation state: in a salt it's usually smaller, and in an alloy it also counts how the atoms share the space.", "Our own script averages the atoms' charges, and gives any maximum of the density on a bond between two like atoms of a non-metal or metalloid to those atoms.", "Electrons between the atoms, as in an electride, count as an atom's unless the density has a maximum there.", "The values leave out spin–orbit coupling."], "values": {"mean_charges_e": {"Hf": 0.19, "Bi": -1.37}, "charges_of_unlike_sites_e": {"Hf1": 0.0, "Hf2": 0.38}, "mean_basin_volumes_Å3": {"Hf": 21.4, "Bi": 31.7}, "electrons_outside_the_atoms_per_formula_unit": 0.16}, "structure": {"cell": {"a": 9.806, "c": 4.231}, "sites": [["Hf", "8h", 0.3269, 0.3269, 0], ["Hf", "8i", 0.3389, 0, 0], ["Bi", "2a", 0, 0, 0]], "relaxed_in": "r²SCAN", "starting_structure": "a calculated one from the Alexandria database"}, "ground_state": {"method": "r²SCAN", "program": "our DFT code", "energy_above_hull_meV_per_atom": 22, "magnetic_order": "none"}, "notes_on_the_results": {"notes": ["The density has maxima away from the nuclei, whose 0.16 electrons per formula unit belong to no atom."]}, "run_times": {"this_property": ["Our DFT code, r²SCAN single point with Bader charges (9 atoms, 648 k-points): 79 s on 4 vCPUs (AMD EPYC)."]}}